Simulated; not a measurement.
{"formula": "K3BAs2", "space_group": "C2/c", "property": "point defect", "of": {"defect": "Ba on K's site", "site": ["K", "8f", 0.2025, 0.4467, 0.982]}, "method": {"name": "HSE06 supercell at one k-point, with the atoms held where r²SCAN+rVV10 left them after a search in PBEsol, and corrected for its size", "program": "VASP 6.6.1, with our DFT code for the band gap and the permittivities, and pydefect 0.10.1 for the correction"}, "notes": ["Charges from +1 to −1 were calculated, in a supercell of 48 atoms whose images lie 10.5 Å apart. There, at one mean-value k-point, away from Γ, VASP relaxed twelve defect structures with PBEsol, and then, with r²SCAN+rVV10, the best at each charge that the defect held. A relaxation stops, often at its first step in the second functional, once it is predicted to gain under 4 meV more in the first or 8 meV in the second, and that gain is counted. One that runs out of steps may have up to 50 meV left. The size correction (after Kumagai and Oba) uses a static permittivity of 6.6 to 11.4 by axis. Of two sites it is on the one that is lowest at a charge of +1, by 0.02 eV in PBEsol. Its other charges were started only there, and on another site its levels may differ.", "Only the nearest neighbours are listed, so longer bonds may be left out.", "The remaining notes are on the crystal's structure and ground state.", "The gap in r²SCAN+rVV10 is typically 20 to 30% too narrow, by our tests."], "caution": "Some of these results are doubtful; see the notes after them.", "structure": {"cell": {"a": 9.483, "b": 8.987, "c": 9.194, "beta": 111.88}, "sites": [["K", "4e", 0, 0.1475, 0.25], ["K", "8f", 0.2025, 0.4467, 0.982], ["B", "4e", 0, 0.7838, 0.25], ["As", "8f", 0.1324, 0.2214, 0.6424]], "relaxed_in": "r²SCAN+rVV10", "starting_structure": "a calculated one from the Materials Project"}, "values": {"host_band_gap_eV": 2.1, "stable_charges": [1, 0], "further_charges_may_be_stable": true, "transition_levels": [{"charges": "+1/0", "above_valence_band_eV": null, "below_conduction_band_eV": null}]}, "ground_state": {"method": "r²SCAN+rVV10", "program": "our DFT code", "energy_above_hull_meV_per_atom": 0, "magnetic_order": "none"}, "notes_on_the_results": {"notes": ["VASP then ran HSE06 on three of the defect's structures and on the perfect cell, with the atoms held. Those are the states that were stable in r²SCAN or might become so, and the hybrid hasn't tested any other charge. The valence-band top is the perfect cell's highest level, moved by r²SCAN's step from its k-point to the true top, and the gap of 2.1 eV is HSE06's by our DFT code.", "As the Fermi level rises through the gap, the defect's charge goes from +1 to 0. (+1/0) isn't settled: at a charge of 0, the study in r²SCAN, with self-interaction taken out, traps its electron, and the hybrid binds it less than that study does, and by under 0.6 eV if at all, on a structure from that study. It isn't known whether the defect can turn negative.", "Counting from the valence-band top, the study from r²SCAN+rVV10's energies, in the same gap, has (+1/0) at 1.28 eV. That study's energy at a charge of 0 isn't plain r²SCAN's, whose self-interaction tends to spread a carrier. The trapped electron's energy is taken from its orbital, as calculated in the same structure without that carrier. Not all of that study's levels are settled.", "At a charge of +1, it has 2 B at 3.11 to 3.21 Å, 5 As at 3.31 to 3.54 Å and 4 K at 3.61 to 4.30 Å, where K had 2 B at 3.08 to 3.32 Å, 5 As at 3.34 to 3.58 Å and 4 K at 3.48 to 4.21 Å.", "With self-interaction taken out, the study in r²SCAN traps an electron 0.83 eV from the conduction-band bottom, at a charge of 0. Methods can differ by half an eV or more on such a carrier, even on one structure.", "At a charge of −1 the extra electrons spread widely from each of the search's usual starting structures that settled in PBEsol, whose conduction band lies too low. So four distorted starting structures were relaxed again at a k-point where that band lies 0.33 eV higher. None gave a settled structure with those electrons localised in the gap. A DX centre isn't ruled out.", "These further numbers aren't settled. A state at a charge of 0 isn't counted, since a carrier is bound less than in r²SCAN with its self-interaction taken out. If it is counted, then by HSE06's own states, at +1 and 0, (+1/0) lies 0.45 eV below the conduction-band bottom.", "No starting structure put a second electron into the first one's distortion, so a state with two may lie lower than any here, which would deepen its level or add one."], "on_the_method": {"known_error": "Twenty donors' levels were 0.13 eV from measured ones on average, but the eight deeper than 0.1 eV were 0.3 off and the worst 1.2."}}, "run_times": {"this_property": ["Our DFT code, r²SCAN single point, 2 runs (12 atoms): 8 s (32 k-points) and 21 s (128 k-points) on 4 vCPUs (AMD EPYC).", "Our DFT code, r²SCAN single point with band energies (12 atoms, 32 k-points, bands at 72 k-points): 10 s on 16 vCPUs (AMD EPYC).", "Our DFT code, r²SCAN single point with band energies, 2 runs (12 atoms, 32 k-points): 11 s (bands at 15 k-points) and 15 s (bands at 21 k-points) on 4 vCPUs (AMD EPYC).", "Our DFT code, HSE06 single point with band energies (12 atoms, 45 k-points, bands at 4 k-points): 2.8 min on 16 vCPUs (AMD EPYC).", "Our DFT code, r²SCAN single point with band energies (12 atoms, 75 k-points, bands at 4 k-points): 11 s on 4 vCPUs (AMD EPYC).", "Our DFT code, r²SCAN DFPT Γ-point phonons, permittivity and Born charges with their ground state (12 atoms, 45 k-points, further k-points of its own for the field's response): 36 s on 16 vCPUs (AMD EPYC).", "pydefect, finite-size charge corrections, 18 runs: 2 to 4 s each on 4 vCPUs, summing to 46 s.", "Its runs, timed or not, include those on the perfect crystal, and the semilocal search for the defect's structures."]}}